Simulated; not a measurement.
{"formula": "TiFe6Ga6", "space_group": "Immm", "property": "relaxed structure and formation energy", "method": {"name": "r²SCAN", "program": "dft", "known_error": "On magnetic metals in our tests, it missed measured formation enthalpies by 0.08 eV per atom and volumes by 2% on average. Its competing phases and elements may have used any of our builds. Put on one zero, their energies agreed within 0.13 meV per atom in nine of ten, but about one magnetic run in fifty ended in another state."}, "notes": ["A learned potential took the relaxation's first steps, and DFT finished it. No distortion of lower symmetry was looked for, except any that an order of spins or orbitals brings, so the crystal may be unstable against one.", "The hull is built from a list of measured and predicted phases of these elements, in the same method. Most of those were relaxed by a learned potential and then loosely by DFT, which in a few left the potential's cell as it was.", "In our tests the cohesive energies of 22 transition metals missed by 0.4 eV per atom on average, and a compound carries its elements' errors in proportion.", "The states at the Fermi level are averaged over about 0.1 eV.", "A label such as Fe1 counts that element's sites, in the structure's order.", "The formation energy is relative to ω-Ti (lower in r²SCAN than its usual form), ferromagnetic bcc Fe and α-Ga.", "Our list of phases has no other structure of this formula, so none was compared.", "r²SCAN puts the magnetic metals Cr, Fe and Co too low in energy beside many of their compounds, so one that has been made can seem unstable, most of all where that element is among its competing phases. In our tests, the formation energies of CoSb, Co₂P, Zr₂Co, HfCo₂, FeGe, FeSi and Cr₃Si lay about 0.1 to 0.2 eV per atom above measured ones, but those of Pt's alloys with Cr or Fe (CrPt₃, FePt, FePt₃ and Fe₃Pt) lay about as far below.", "r²SCAN can give a metal moments that are too large, or that the real one lacks, and can choose the wrong order."], "structure": {"cell": {"a": 4.955, "b": 8.415, "c": 8.537}, "sites": [["Ti", "2a", 0, 0, 0], ["Fe", "4h", 0, 0.2555, 0.5], ["Fe", "8k", 0.25, 0.25, 0.25], ["Ga", "4g", 0, 0.3203, 0], ["Ga", "4i", 0, 0, 0.3378], ["Ga", "4j", 0.5, 0, 0.172]], "relaxed_in": "r²SCAN", "before_relaxation": {"source": "a calculated one, made by putting other elements into a structure from the Materials Project or the Crystallography Open Database and relaxing it with the learned potential PET-OMat", "space_group": "Immm", "cell": {"a": 4.961, "b": 8.378, "c": 8.542}, "sites": [["Ti", "2a", 0, 0, 0], ["Fe", "4h", 0, 0.2548, 0.5], ["Fe", "8k", 0.25, 0.25, 0.25], ["Ga", "4g", 0, 0.3218, 0], ["Ga", "4i", 0, 0, 0.3367], ["Ga", "4j", 0.5, 0, 0.17]]}}, "values": {"formation_energy_eV_per_atom": -0.213, "energy_above_hull_meV_per_atom": 0, "cohesive_energy_eV_per_atom": 4.04, "band_gap_eV": 0.0, "states_at_fermi_level_per_eV_per_atom": 0.42, "unenhanced_sommerfeld_coefficient_mJ_per_K2_per_mol_of_atoms": 1.0, "density_g_per_cm3": 7.48, "volume_Å3_per_atom": 13.69, "magnetic_order": "ferromagnetic", "kind_of_order_is_decided_in_this_method": true, "net_moment_μB_per_formula_unit": 13.76, "dimensions_of_bonding": 3, "is_polar": false, "nearest_neighbours_Å": {"Fe–Fe": 2.47, "Fe–Ga": 2.53, "Ti–Ga": 2.7}, "neighbours": {"Ti": "8 Ga (2 at 2.70 and 6 at 2.88 Å)", "Fe1": "4 Fe at 2.47 Å and 6 Ga (2 at 2.53 and 4 at 2.56 Å)", "Fe2": "4 Fe (2 at 2.47 and 2 at 2.48 Å) and 6 Ga (2 at 2.53, 2 at 2.54 and 2 at 2.55 Å)", "Ga1": "6 Fe (4 at 2.54 and 2 at 2.56 Å), 1 Ti at 2.70 Å and 7 Ga (1 at 3.02, 2 at 3.18 and 4 at 3.22 Å)", "Ga2": "6 Fe (4 at 2.55 and 2 at 2.56 Å), 7 Ga (1 at 2.77, 2 at 2.85 and 4 at 3.22 Å) and 1 Ti at 2.88 Å", "Ga3": "6 Fe at 2.53 Å, 5 Ga (2 at 2.85, 1 at 2.94 and 2 at 3.18 Å) and 2 Ti at 2.88 Å"}, "shortest_distances_of_other_pairs_Å": {"Ti–Fe": 3.22}, "lowest_mixture_of_other_formulas": [{"formula": "Fe3Ga", "space_group": "Pm-3m", "share_of_atoms": 0.513, "formation_energy_eV_per_atom": -0.126, "structure_is_from": "the Materials Project"}, {"formula": "TiGa3", "space_group": "I4/mmm", "share_of_atoms": 0.308, "formation_energy_eV_per_atom": -0.397, "structure_is_from": "the Materials Project"}, {"formula": "Fe3Ga4", "space_group": "C2/m", "share_of_atoms": 0.179, "formation_energy_eV_per_atom": -0.113, "structure_is_from": "the Materials Project"}], "energy_above_that_mixture_meV_per_atom": -6}, "notes_on_the_results": {"notes": ["The relaxed crystal is itself among the listed phases, one built by analogy with a form of HfFe₆Ga₆."]}, "run_times": {"relaxation_and_ground_state": ["The learned potential PET-OMat, first guess at the structure, which DFT may not use (13 atoms): 8 s on 4 vCPUs (AMD EPYC).", "r²SCAN single point, 15 runs: from 8 s (13 atoms, 48 k-points, spin-polarised) to 4.5 min (52 atoms, 64 k-points, spin-polarised, light settings) on 4 vCPUs, summing to 24 min.", "r²SCAN single point, 3 runs (spin-polarised): from 29 s (13 atoms, 256 k-points, light settings) to 97 s (52 atoms, 144 k-points) on 16 vCPUs, summing to 2.8 min.", "r²SCAN relaxation, 3 runs (spin-polarised, 5 steps): from 4 s (13 atoms, 256 k-points) to 7 s (52 atoms, 64 k-points) on one H100 GPU, summing to 17 s.", "r²SCAN relaxation (26 atoms, 128 k-points, spin-polarised, 6 steps): 47 s on 16 vCPUs (AMD EPYC).", "r²SCAN single point with band energies (13 atoms, 576 k-points, bands at 228 k-points, spin-polarised): 25 s on 16 vCPUs (AMD EPYC).", "Together these used 2.7 vCPU-hours and 17 s of an H100."]}}